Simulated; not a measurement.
{"material": "amorphous In₆₁Ga₂₆Sn₁₃ oxide", "nominal_atomic_percent": {"Ga": 10.14, "In": 23.78, "O": 61.01, "Sn": 5.07}, "how_its_cells_were_made": "The learned potential PET-MAD-S 1.6 cooled 6 melts of about 100 atoms (starting temperature 3200 to 3600 K) at 71 to 80 K/ps, with its pressure corrected to DFT's, to 45% of their starting temperature, and then to 300 K in a few ps. VASP, in r²SCAN+rVV10 without spin, then relaxed each glass's atoms and volume at 0 K. Springs kept the hot anions from pairing. So fast a quench leaves more disorder than a real glass has, and the composition may really crystallise or unmix.", "cell": "Number 3 of 5. One cell's values scatter about the glass's.", "atoms_in_the_cell": {"Ga": 10, "In": 24, "O": 61, "Sn": 5}, "structure": {"method": "A learned potential's quench, last relaxed in r²SCAN+rVV10 by our DFT code.", "cubic_cell_side_angstrom": 10.869, "positions_angstrom": {"Ga": [[5.27, 4.8, 0.95], [6.76, 9.49, 10.01], [10.53, 6.2, 0.51], [8.79, 2.48, 4.03], [10.0, 8.05, 4.89], [9.16, 10.79, 5.96], [1.25, 9.67, 6.92], [3.38, 7.13, 7.06], [1.4, 4.54, 6.48], [1.99, 6.94, 4.18]], "In": [[6.47, 2.18, 6.05], [9.04, 8.34, 1.74], [5.02, 8.53, 1.99], [8.17, 6.16, 9.44], [0.59, 6.65, 8.3], [4.73, 5.05, 4.64], [8.6, 3.6, 0.78], [2.55, 6.67, 0.92], [6.1, 1.88, 2.27], [3.09, 9.56, 9.71], [2.97, 1.79, 7.46], [5.04, 7.12, 9.76], [9.85, 9.78, 9.08], [5.54, 10.12, 7.15], [6.91, 7.05, 6.54], [5.37, 1.7, 9.82], [8.77, 2.34, 8.5], [1.04, 1.57, 4.61], [2.2, 4.02, 9.69], [3.64, 0.21, 4.42], [9.08, 4.87, 6.2], [7.79, 5.9, 3.12], [0.24, 4.75, 3.27], [1.23, 1.02, 10.22]], "O": [[7.26, 0.22, 5.72], [5.13, 3.81, 6.21], [4.98, 6.69, 1.03], [9.0, 6.96, 6.03], [4.65, 0.94, 6.22], [8.7, 6.61, 0.53], [9.56, 6.95, 3.27], [0.94, 5.71, 10.16], [9.27, 2.18, 2.23], [0.84, 8.39, 4.09], [1.47, 3.05, 3.22], [0.43, 7.8, 1.09], [7.28, 0.08, 2.45], [1.29, 2.42, 8.63], [5.01, 6.35, 7.63], [3.0, 7.49, 9.9], [3.36, 4.76, 0.44], [1.65, 7.87, 6.94], [2.96, 8.3, 2.33], [10.16, 10.1, 1.99], [4.44, 4.4, 2.75], [9.8, 7.65, 9.03], [10.7, 4.81, 7.47], [8.47, 2.9, 6.44], [7.06, 8.13, 2.69], [5.05, 9.86, 3.59], [6.18, 8.73, 5.76], [4.14, 1.71, 3.07], [6.58, 2.61, 8.31], [6.02, 5.18, 9.97], [1.96, 10.29, 0.5], [7.0, 4.52, 1.77], [4.04, 3.27, 8.76], [2.43, 5.47, 7.74], [9.98, 0.9, 10.33], [1.08, 10.07, 8.76], [6.88, 7.91, 9.0], [3.58, 0.66, 9.22], [0.86, 5.66, 5.1], [1.91, 2.6, 0.46], [7.37, 1.76, 0.32], [10.37, 9.41, 6.43], [3.54, 6.72, 5.18], [1.84, 0.08, 3.37], [2.06, 2.95, 5.92], [5.14, 9.27, 0.0], [7.46, 5.34, 7.62], [6.39, 10.86, 8.89], [9.13, 0.41, 7.8], [2.09, 0.21, 6.09], [9.92, 1.27, 4.87], [8.9, 9.5, 4.45], [8.9, 4.07, 9.68], [10.3, 4.64, 1.4], [6.6, 5.87, 4.78], [1.92, 5.84, 2.7], [6.96, 2.54, 4.03], [4.01, 8.86, 7.8], [8.38, 9.64, 10.86], [9.22, 4.29, 4.14], [4.94, 2.75, 0.74]], "Sn": [[5.59, 4.41, 8.1], [1.24, 9.43, 2.2], [8.85, 0.53, 1.13], [3.08, 3.09, 1.97], [6.98, 9.72, 4.11]]}}, "density": {"method": "The volume that VASP's r²SCAN+rVV10 gave after the learned potential's quench.", "known_error": "It was 4% from the measured density (root mean square) in 45 oxide glasses and dense films.", "g_per_cm3": 6.49}, "thermal_conductivity": {"method": "Calculated by the harmonic theory of Allen and Feldman, in r²SCAN+rVV10 without spin, by our plane-wave PAW DFT code. That relaxed the cell's atoms again at its volume, to 0.003 eV/Å, and found its force constants by perturbation theory, at 500 eV and Γ. They were interpolated to 4×4×4 wavevectors, with the long-ranged forces of the Born charges. A mode's diffusivity sums its couplings to the others by the heat flux, and we gave that sum's delta function a Gaussian's standard deviation of 1 meV, which is four spacings of the lower half of the modes. The modes have Bose–Einstein statistics, and the structure is frozen at every temperature. Anharmonicity, the long free paths of sound waves, any electrons' heat and a film's interfaces are left out.", "known_error": "It usually reads low, and it failed its check on films. For about 55 bulk oxide glasses at room temperature, it gave a median 0.8 of the measured value, and 0.65 to 1.1 for eight in ten. About a quarter of those were measured as diffusivities, which we multiplied by our own heat capacities. For 19 oxide and nitride films the median was 0.8 too, but that range was 0.5 to 1.6, and it predicted the changes between one laboratory's films no better than assuming none. In–Zn and In–Ga–Zn oxides read 0.45 to 0.75, and no oxide of Hf or Zr could be checked. Other temperatures are nearly unchecked, and the cold values can be much lower still, as Si₃N₄'s was at 100 K.", "at_300_k_w_per_m_k": 0.771, "along_x_y_and_z_at_300_k_w_per_m_k": [0.737, 0.819, 0.755], "by_temperature_w_per_m_k": {"100 K": 0.43, "150 K": 0.565, "200 K": 0.659, "250 K": 0.725, "300 K": 0.771, "400 K": 0.826, "500 K": 0.857, "600 K": 0.875}}, "dielectric_response": {"method": "Perturbation theory in r²SCAN+rVV10 by our DFT code, on a shifted 2×2×2 mesh, with the ions' part from the harmonic modes at Γ. One soft mode can dominate that part in a cell.", "known_error": "These weren't themselves checked against measurements. In 356 oxide cells both constants were a median 2% above those of a method in VASP, whose static constant erred by about 25% against measured oxides. That one was 1.6 to 1.8 times too high for five of nine films with much La or Zr, and only 0.4 to 0.6 of the four highest measured constants, those of Nb₂O₅, SrTa₂O₆, LaLuO₃ and a bismuth borate.", "electronic_dielectric_constant": 4.26, "static_dielectric_constant": 15.9, "mean_born_charges_e": {"Ga": 3.01, "In": 3.25, "O": -2.11, "Sn": 4.12}}, "notes_on_the_results": {"remarks": ["One melt gave no relaxation. The relaxation stalled."]}, "run_times": ["r²SCAN+rVV10 relaxation, perturbation theory with a field and Allen–Feldman sums in our DFT code (100 atoms): 688 s on 16 vCPUs (AMD EPYC)."]}